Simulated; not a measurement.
{"formula": "Cu3(P2O7)2", "space_group": "P2_1/c", "property": "Bader charges", "method": {"name": "r²SCAN, with Bader's analysis of the density", "program": "our DFT code", "known_error": "In our tests on over 100 crystals, our DFT code's and VASP's mean charges of an element differed by 0.01 e in the median, and by about 0.3 e at most, in perchlorates, where our DFT code's match a calculation with all the electrons."}, "notes": ["Sites are numbered by element in the order of the structure's list, and are given only where an element's atoms differ by 0.05 e or more.", "A Bader charge is not an oxidation state: in a salt it's usually smaller, and in an alloy it also counts how the atoms share the space.", "Our own script averages the atoms' charges, and gives any maximum of the density on a bond between two like atoms of a non-metal or metalloid to those atoms.", "Electrons between the atoms, as in an electride, count as an atom's unless the density has a maximum there.", "The remaining notes are on the crystal's structure and ground state.", "Without a U, r²SCAN can turn an insulating oxide or halide with moments into a metal.", "r²SCAN can give a metal moments that are too large, or that the real one lacks, and can choose the wrong order."], "caution": "The crystal's structure or ground state is in some doubt; see the notes after the results.", "values": {"mean_charges_e": {"Cu": 1.44, "P": 3.87, "O": -1.41}, "charges_of_unlike_sites_e": {"Cu1": 1.49, "Cu2": 1.41, "O1": -1.4, "O2": -1.36, "O3": -1.44, "O4": -1.42, "O5": -1.59, "O6": -1.37, "O7": -1.33}, "mean_basin_volumes_Å3": {"Cu": 9.1, "P": 2.8, "O": 14.9}}, "structure": {"cell": {"a": 6.977, "b": 8.492, "c": 9.278, "beta": 110.31}, "sites": [["Cu", "2a", 0, 0, 0], ["Cu", "4e", 0.1938, 0.1326, 0.5139], ["P", "4e", 0.08, 0.7279, 0.7986], ["P", "4e", 0.3921, 0.5, 0.7923], ["O", "4e", 0.0046, 0.1108, 0.6139], ["O", "4e", 0.0225, 0.2171, 0.8795], ["O", "4e", 0.0922, 0.606, 0.3533], ["O", "4e", 0.2855, 0.0432, 0.1257], ["O", "4e", 0.3053, 0.6654, 0.8269], ["O", "4e", 0.3622, 0.1258, 0.4011], ["O", "4e", 0.3808, 0.027, 0.6774]], "relaxed_in": "r²SCAN", "starting_structure": "a calculated one from the Alexandria database"}, "ground_state": {"method": "r²SCAN", "program": "our DFT code", "energy_above_hull_meV_per_atom": 57, "magnetic_order": "ferromagnetic"}, "notes_on_the_results": {"notes": ["The basins leave out 4% of the cell, where the density is under 0.001 electrons per bohr³.", "The remaining notes are on the crystal's structure and ground state.", "Learned potentials relaxed some other structures of this formula and put them higher, and DFT didn't calculate them, so one may still be lower."]}, "run_times": {"this_property": ["Our DFT code, r²SCAN single point with Bader charges (42 atoms, 180 k-points, spin-polarised): 3.6 min on 16 vCPUs (Intel Xeon)."]}}